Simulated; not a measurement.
{"formula": "SrRuF6", "space_group": "C2", "property": "refractive index and optical absorption", "method": {"name": "r²SCAN by independent particles, moved to HSE06's gap, without excitons, local fields, phonons or spin–orbit coupling", "program": "dft", "known_error": "We have no test on magnets, and in our tests on 54 other crystals with direct gaps over 1.2 eV, it missed the refractive index measured below the gap by 3% on average."}, "notes": ["The onsets share the error of HSE06's gap. In our one test on a magnet of a 4d or 5d metal HSE06's gap was about 2 eV wider than the measured one, and in 44 magnetic insulators of 3d metals it missed by 0.7 eV on average.", "The remaining notes are on the crystal's structure and ground state.", "r²SCAN can choose the wrong magnetic order, or give one to a crystal that really has none."], "caution": "Some of these results are doubtful; see the notes after them.", "structure": {"cell": {"a": 11.411, "b": 8.529, "c": 5.687, "beta": 115.77}, "sites": [["Sr", "2a", 0, 0, 0], ["Sr", "2b", 0, 0.3861, 0.5], ["Ru", "4c", 0.2483, 0.2873, 0.2867], ["F", "4c", 0.1223, 0.2454, 0.9233], ["F", "4c", 0.1316, 0.1698, 0.3954], ["F", "4c", 0.1368, 0.8258, 0.3529], ["F", "4c", 0.1416, 0.4585, 0.2753], ["F", "4c", 0.1458, 0.9115, 0.8261], ["F", "4c", 0.1536, 0.6078, 0.7143]], "relaxed_in": "r²SCAN", "starting_structure": "a calculated one from the Alexandria database"}, "values": {"refractive_index_at_long_wavelengths": 1.56, "electronic_permittivity": 2.45, "refractive_index_at_589_nm": 1.59, "refractive_index_at_589_nm_by_polarisation": {"perpendicular to the ab plane": 1.57, "along b": 1.59, "along a": 1.6}, "birefringence_at_long_wavelengths": 0.028, "birefringence_at_589_nm": 0.031, "abbe_number": null, "onset_of_direct_absorption_at_1_per_μm_eV": 2.63, "onset_above_band_gap_eV": 0.01, "onset_of_direct_absorption_at_10_per_μm_eV": 6.11, "direct_absorption_at_589_nm_per_μm": 0, "efficiency_of_an_ideal_solar_cell_0.5_μm_thick_by_direct_absorption_percent": 2.7}, "ground_state": {"method": "r²SCAN", "program": "dft", "energy_above_hull_meV_per_atom": 0, "magnetic_order": "antiferromagnetic", "kind_of_order_is_decided_in_this_method": false}, "notes_on_the_results": {"notes": ["Every transition is moved up by 1.85 eV, which makes the least direct gap 2.63 eV, as in HSE06. That is also its band gap, to within 0.02 eV.", "The transition across r²SCAN's least direct gap is forbidden or nearly so: its Kane energy 2|p|²/m is under 0.01 eV. No transition at that point up to 3.0 eV higher has a mean Kane energy of 1 eV.", "Some polarisation reaches 1 per μm at 2.63 eV, and each has done so by 3.37 eV. But they don't all reach it at once until 4.15 eV.", "Up to 10 eV, the mean ε₂, smoothed by 0.1 eV, has peaks of 2.2 at 6.8 eV, 2.7 at 9.1 eV and 3.9 at 9.7 eV.", "The mean index rises by 0.0299 from 656 to 486 nm, for an Abbe number of 19.6, which doesn't count, since the crystal absorbs at or near those wavelengths.", "Sunlight (AM1.5G) offers 4.8 mA/cm² above the band gap of 2.62 eV, of which a film 500 nm thick on a mirror, with no reflection at its front, absorbs 1.3. With only the radiative loss of a perfect absorber with that gap, a film's efficiency would be 2.7%. That is as uncertain as the absorption near the edge.", "The shift exceeds the gap that it corrects, so the strength of the absorption near the edge is uncertain. Where that absorption is strong, the index is uncertain too, even at long wavelengths. In a magnet one shift for all transitions is crude, and those within an ion's own shell, which colour many such crystals, are missing.", "The remaining notes are on the crystal's structure and ground state.", "The crystal's relaxation began in space group P312 with 8 atoms in the primitive cell, and didn't keep that symmetry.", "The magnetic order is undecided, since the lowest states are too close to rank with confidence.", "The gap depends on the order: in r²SCAN and on the same k-points, another state, with a net moment of 2.0 μB per formula unit, has a gap that is 0.06 eV narrower.", "Without a U, the gap in r²SCAN of a compound with moments on an open d shell can be several times too narrow.", "The ground state leaves out spin–orbit coupling, which is strong on Ru, and can change or remove the moments, and with them the order and any gap."]}, "run_times": {"this_property": ["HSE06 single point with band energies (32 atoms, 16 k-points, bands at 6 k-points, spin-polarised): 3.5 min on 16 vCPUs (AMD EPYC).", "r²SCAN single point with independent-particle optics, 2 runs (32 atoms, 96 k-points, spin-polarised): 98 s (1 k-point for the optics, 82 empty bands) and 21 min (143 empty bands, k·p interpolation between the k-points) on 16 vCPUs (AMD EPYC).", "Together these used 6.9 vCPU-hours."]}}